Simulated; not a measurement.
{"formula": "NiPt5Sb", "space_group": "P4/mmm", "property": "Bader charges", "method": {"name": "r²SCAN, with Bader's analysis of the density", "program": "our DFT code", "known_error": "In our tests on over 100 crystals, our DFT code's and VASP's mean charges of an element differed by 0.01 e in the median, and by about 0.3 e at most, in perchlorates, where our DFT code's match a calculation with all the electrons."}, "notes": ["Sites are numbered by element in the order of the structure's list, and are given only where an element's atoms differ by 0.05 e or more.", "A Bader charge is not an oxidation state: in a salt it's usually smaller, and in an alloy it also counts how the atoms share the space.", "Our own script averages the atoms' charges, and gives any maximum of the density on a bond between two like atoms of a non-metal or metalloid to those atoms.", "Electrons between the atoms, as in an electride, count as an atom's unless the density has a maximum there.", "The values leave out spin–orbit coupling.", "The remaining notes are on the crystal's structure and ground state.", "r²SCAN can give a metal moments that are too large, or that the real one lacks, and can choose the wrong order."], "structure": {"cell": {"a": 3.876, "c": 7.691}, "sites": [["Ni", "1a", 0, 0, 0], ["Pt", "1c", 0.5, 0.5, 0], ["Pt", "4i", 0, 0.5, 0.2551], ["Sb", "1d", 0.5, 0.5, 0.5]], "relaxed_in": "r²SCAN", "starting_structure": "a calculated one from the Alexandria database"}, "values": {"mean_charges_e": {"Ni": 0.62, "Pt": -0.32, "Sb": 0.98}, "charges_of_unlike_sites_e": {"Pt1": -0.26, "Pt2": -0.34}, "mean_basin_volumes_Å3": {"Ni": 10.1, "Pt": 17.7, "Sb": 16.8}}, "ground_state": {"method": "r²SCAN", "program": "our DFT code", "energy_above_hull_meV_per_atom": 27, "magnetic_order": "antiferromagnetic"}, "run_times": {"this_property": ["Our DFT code, r²SCAN single point with Bader charges (14 atoms, 400 k-points, spin-polarised): 85 s on 16 vCPUs (Intel Xeon)."]}}